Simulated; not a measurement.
{"formula": "CoRh2IrO8", "space_group": "P2/m", "property": "electric field gradients and quadrupole couplings", "method": {"name": "r²SCAN+U (U = 2.3 eV on Co)", "program": "dft", "known_error": "These runs use the DFT code's usual PAW data, as the ground state did."}, "notes": ["The gradients are for atoms at rest. Vzz is the tensor's principal value of largest size. A coupling is the size of eQVzz/h, for the isotope's tabulated quadrupole moment Q (Stone, IAEA, INDC(NDS)-0833, 2021). A site's number counts its element's sites in the structure's order.", "Spin–orbit coupling is left out, which can move the gradients at and beside Ir. In our tests it moved some heavy elements' by next to nothing, and Bi's in Bi₂Se₃ by over half.", "The gradients are those of the magnetic state, whose order, uneven filling of the orbitals or slight distortion can give a site a gradient or an asymmetry that the structure's symmetry forbids. Where it makes a site's atoms differ, the largest is given. An NQR line leaves out the hyperfine field of that order, which would split it.", "The remaining notes are on the crystal's structure and ground state.", "r²SCAN+U can choose the wrong magnetic order, or give one to a crystal that really has none."], "caution": "Some of these results are doubtful; see the notes after them.", "structure": {"cell": {"a": 4.442, "b": 6.079, "c": 4.457, "beta": 90.07}, "sites": [["Co", "1a", 0, 0, 0], ["Rh", "2l", 0.5, 0.2452, 0.5], ["Ir", "1b", 0, 0.5, 0], ["O", "2m", 0.298, 0, 0.6964], ["O", "2n", 0.3006, 0.5, 0.6958], ["O", "4o", 0.1913, 0.2446, 0.1877]], "relaxed_in": "r²SCAN+U (U = 2.3 eV on Co)", "starting_structure": "a calculated one from the Alexandria database"}, "values": {"sites": {"Co": {"Vzz_1e21_V_per_m2": -1.92, "asymmetry": 0.25, "isotope": "59Co", "quadrupole_coupling_size_MHz": 19.5, "highest_NQR_line_MHz": 4.16}, "Rh": {"Vzz_1e21_V_per_m2": -8.06, "asymmetry": 0.07}, "Ir": {"Vzz_1e21_V_per_m2": -24.0, "asymmetry": 0.21, "Vzz_axis": "along b", "isotope": "191Ir", "quadrupole_coupling_size_MHz": 473, "highest_NQR_line_MHz": 238}, "O1": {"Vzz_1e21_V_per_m2": -9.78, "asymmetry": 0.09, "isotope": "17O", "quadrupole_coupling_size_MHz": 6.05, "highest_NQR_line_MHz": 1.81}, "O2": {"Vzz_1e21_V_per_m2": -6.14, "asymmetry": 0.61, "isotope": "17O", "quadrupole_coupling_size_MHz": 3.8, "highest_NQR_line_MHz": 1.07}, "O3": {"Vzz_1e21_V_per_m2": -7.85, "asymmetry": 0.53, "isotope": "17O", "quadrupole_coupling_size_MHz": 4.86, "highest_NQR_line_MHz": 1.39}}}, "ground_state": {"method": "r²SCAN+U", "program": "dft", "energy_above_hull_meV_per_atom": 14, "magnetic_order": "ferrimagnetic"}, "notes_on_the_results": {"notes": ["By Löwdin's projections in the DFT code, Ir's d orbitals hold 6.82 electrons, and dxy + dx²−y² − (dxz + dyz)/2 − dz² is −0.11, with z along the axis of Vzz. These counts move charge from anions to cations, so they compare only between sites with like neighbours, and to about 0.03 electron. A positive imbalance makes Vzz more positive, but uneven p orbitals, which aren't counted, often outweigh it.", "The gradient at Ir is less sure than the known error says.", "At Co, Rh, O1, O2 and O3, a coarser mesh of k-points may change the gradient by up to a quarter, or by 0.04 × 10²¹ V/m² where it is small.", "The remaining notes are on the crystal's structure and ground state.", "The crystal's structure is within 0.1 Å of space group Cmmm.", "The crystal's relaxation began in space group Cmmm with 12 atoms in the primitive cell, and didn't keep that symmetry.", "The crystal comes out as a metal with its U, which suits insulators: a U favours moments, and an order of charges or orbitals that would open a gap can be missed."]}, "run_times": {"this_property": ["r²SCAN+U single point with electric field gradients (12 atoms, 1,512 k-points, spin-polarised): 60 s on 16 vCPUs (Intel Xeon).", "r²SCAN+U single point with electric field gradients on a coarser k-mesh as a check (12 atoms, 756 k-points, spin-polarised): 63 s on 16 vCPUs (Intel Xeon).", "r²SCAN+U single point (12 atoms, 756 k-points, spin-polarised): 1.9 min on 16 vCPUs (AMD EPYC).", "Together these used 64 vCPU-minutes."]}}